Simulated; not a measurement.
{"formula": "Mg2V2O7", "space_group": "P-1", "property": "point defect", "of": {"defect": "N on O's site", "site": ["O", "2i", 0.2929, 0.5813, 0.0449]}, "method": {"name": "r²SCAN supercell at one k-point, searched from several starting structures in PBEsol, relaxed in VASP, given its energies by single points in our DFT code, corrected for its size, and set against HSE06's band edges, with VASP's changes of energy in a larger supercell of 176 atoms", "program": "VASP 6.6.1 for the supercells' structures, with our DFT code for their energies, our DFT code for the band edges and the permittivity, and pydefect 0.10.1 for the correction", "known_error": "Twenty-four acceptors' levels were 0.26 eV from measured ones on average, and mostly too deep; formation energies were 0.5 eV off for Schottky and Frenkel pairs, nearly all in halides, and a like calculation of neutral oxygen vacancies was 0.8 eV off; those tests had no larger supercell, with which 21 acceptors' error fell from 0.22 to 0.16 eV. All those tests but the oxygen vacancies' had VASP's energies for the supercells, and not our DFT code's. The cells weren't relaxed again in our DFT code, which would usually change the energies only slightly. A capture's relaxation and emission peak are more sensitive to that."}, "notes": ["The remaining notes are on the crystal's structure and ground state.", "A real form can lie above another if it is made at high pressure or temperature. DFT can also misrank two forms, as r²SCAN puts rutile above anatase, and hcp Co above bcc.", "In our tests on thirteen oxides of pentavalent V, the gap in r²SCAN was from 13% narrower than the measured one to 30% wider, and more often wider."], "caution": "Some of these results are doubtful; see the notes after them.", "values": {"host_band_gap_eV": 4.32, "stable_charges": [3, 1, -1], "further_charges_may_be_stable": true, "transition_levels": [{"charges": "+3/+1", "above_valence_band_eV": 1.49, "below_conduction_band_eV": 2.83}, {"charges": "+1/-1", "above_valence_band_eV": 2.22, "below_conduction_band_eV": 2.1}], "formation_energy_with_fermi_level_at_valence_band_top_eV": {"+3": -1.16, "+2": 0.45, "+1": 1.82, "0": 4.35, "-1": 6.26}, "formation_energy_with_fermi_level_in_mid_gap_eV": 3.98, "growth_for_these_energies": {"favours_the_defect": "most", "chemical_potentials_from_elements_at_0_K_eV": {"N": -1.03, "O": -1.95}, "in_equilibrium_with": ["N₂ gas at 1000 K and 1 bar", "solid Mg₃V₂O₈ from the Materials Project", "solid V₉O₁₇"]}, "capture_of_a_carrier": {"charge_before": 0, "captures": "electron", "zero_phonon_line_eV": 2.41, "relaxation_energy_eV": 1.13, "mean_phonon_energy_meV": 70, "huang_rhys_factor": 16.1, "classical_barrier_to_nonradiative_capture_eV": 0.36, "emission_peak_if_radiative_eV": 1.28, "emission_width_at_300_K_eV": 0.71}}, "structure": {"cell": {"a": 4.93, "b": 5.407, "c": 10.593, "alpha": 101.01, "beta": 102.38, "gamma": 98.56}, "sites": [["Mg", "2i", 0.012, 0.2896, 0.084], ["Mg", "2i", 0.0738, 0.2869, 0.5832], ["V", "2i", 0.3575, 0.2905, 0.8634], ["V", "2i", 0.4621, 0.1524, 0.3598], ["O", "2i", 0.1325, 0.4599, 0.7863], ["O", "2i", 0.1925, 0.0784, 0.933], ["O", "2i", 0.2095, 0.0543, 0.4379], ["O", "2i", 0.2642, 0.6147, 0.5402], ["O", "2i", 0.2929, 0.5813, 0.0449], ["O", "2i", 0.317, 0.2636, 0.2345], ["O", "2i", 0.3981, 0.1193, 0.7096]], "relaxed_in": "r²SCAN", "starting_structure": "a measured one from the Crystallography Open Database"}, "ground_state": {"method": "r²SCAN", "program": "our DFT code", "energy_above_hull_meV_per_atom": 9, "magnetic_order": "none"}, "notes_on_the_results": {"notes": ["Charges from +3 to −1 were calculated, in a supercell of 88 atoms whose images lie 10.5 Å apart. There, at one mean-value k-point, away from Γ, VASP relaxed 106 defect structures with PBEsol, and then, with r²SCAN, the best at each charge that the defect held. A relaxation stops, often at its first step in the second functional, once it is predicted to gain under 4 meV more in the first or 8 meV in the second, and that gain is counted. One that runs out of steps may have up to 50 meV left. The size correction (after Kumagai and Oba) uses a static permittivity of 7.6 to 18.7 by axis. Each of three sites of O had its own search through the charges. The numbers here are for the site O5, on which the defect costs least in r²SCAN, to within 0.05 eV, at a charge of +1. Of the seven sites that O has, only three were calculated.", "Aligned by the mean electrostatic potential, HSE06's valence-band top lies 0.70 eV below r²SCAN's, and its conduction-band bottom 0.55 eV above r²SCAN's, whose gap is 3.07 eV with the supercell's settings. Unless it is said below, a deep level stays put while those edges move, so its depth changes by that edge's shift.", "The formation energies and levels are from single points in our DFT code with r²SCAN, at the same k-point, on the structures that VASP relaxed: the perfect cell's and the defect's at charges of +3, +2, +1, 0 and −1. The elements' energies are our DFT code's too, as the chemical potentials are. The structures, the spins, the orbitals that decide which states count, the changes in the larger supercell and the relaxation that follows a capture are VASP's. So are r²SCAN's own gap and band edges above, and the energy by which the perfect crystal traps a carrier, which therefore compares only roughly with the energies here. Any other structure's energy is VASP's, plus the two codes' difference at the nearest of those charges.", "With r²SCAN, VASP also relaxed the states that are stable or nearly so in a larger supercell, of 176 atoms whose images lie 13.2 Å apart, and corrected them likewise. That changed their energies by +0.07 eV at +3, +0.10 eV at +2, +0.04 eV at +1, −0.01 eV at 0 and +0.04 eV at −1. The results include those changes, while the structures, the relaxation that follows a capture and any other state's energy are the first cell's. Counting from the valence-band top, the first cell alone gave (+3/+1) at 1.50 eV; (+1/−1) at 2.23 eV.", "The level (+3/+1) takes more than one electron at once (negative U), and there the charge +2 lies 0.12 eV higher. The level (+1/−1) takes more than one electron at once (negative U), and there the charge 0 lies 0.31 eV higher.", "At a charge of −1, it has 2 V at 1.77 to 1.92 Å and 2 Mg at 2.13 to 2.17 Å, where O had 1 V at 1.75 Å and 2 Mg at 2.10 Å. At a charge of +1, it has 1 O at 1.45 Å, 1 V at 1.91 Å and 1 Mg at 2.20 Å, where O had 1 V at 1.75 Å and 2 Mg at 2.10 Å (of which 1 Mg is now 2.43 Å away), and lies 0.4 Å off the site, and one O atom has moved 1.0 Å towards the defect's site. At a charge of +3, it has 1 O at 1.22 Å and 1 Mg at 2.14 Å, where O had 1 V at 1.75 Å and 2 Mg at 2.10 Å (of which 1 Mg is now 3.43 Å away and 1 V is now 2.01 Å away), and lies 1.2 Å off the site, and one V atom has moved 0.7 Å away from the defect's site.", "At a charge of 0 the defect can capture an electron from the conduction-band bottom, which frees 2.41 eV. The atoms then move, by 2.4 amu^½ Å in mass-weighted distance, and give 1.13 eV to phonons, so the emission peaks at 1.28 eV. Of that relaxation, 0.34 eV is the correction for the cell's size, mostly for the ions' polarisation beyond it. The motion and its forces are only those within the cell. By the forces that set off that motion, the phonons' mean energy is 70 meV, and so the Huang–Rhys factor is 16. That makes the band 0.66 eV wide at half its height in the cold, and 0.71 eV at 300 K. The two states' parabolas cross 0.36 eV up, which is the classical barrier to capture without light. Any error in HSE06's gap passes into these energies. This capture is at the level (0/−1), 1.91 eV above the valence-band top and 2.41 eV below the conduction-band bottom. That isn't among the levels above, since the state at a charge of 0 misses being stable by 0.31 eV where it comes nearest. In that state, with one unpaired electron and 57% of the atoms' spin on one N, it has 2 V at 1.83 to 2.12 Å and 2 Mg at 2.22 Å, where O had 1 V at 1.75 Å and 2 Mg at 2.10 Å. Stiff modes rule the phonons' mean energy, so the Huang–Rhys factor is a lower bound. The electron is taken from its band's edge, though by this method it first traps itself in this crystal, by 0.83 eV, which would lower the zero-phonon line by as much. In our tests in GaN, this method's emission peaks were 0.15 to 0.9 eV too low.", "The spin isn't settled, since in the first supercell, with two unpaired electrons the charge of +3 lies only about 0.03 eV higher than with none.", "The levels on the other sites are only for information, and are from r²SCAN's energies in the first supercell, counted from HSE06's valence-band top. On O1 it costs 0.12 eV more in mid-gap, and has (+3/+2) at 2.11 eV; (+2/0) at 2.23 eV; (0/−1) at 2.35 eV. On O6 it costs 0.19 eV more in mid-gap, and has (+3/+1) at 2.00 eV; (+1/0) at 2.25 eV; (0/−1) at 2.68 eV.", "N₂ and O₂ are taken as no richer than at 1000 K and 1 bar, and all else is at 0 K. With the Fermi level less than 0.39 eV above the valence-band top its energy is below zero, so it would form until it had pushed the Fermi level back.", "No charge more positive than +3 was calculated, though it may reach one, so a level may be missing, and the formation energy too high. Each charge's spin was chosen at a k-point that splits degenerate levels, and in PBEsol unless another came close there, so a higher one may be the true one. Only the nearest neighbours are listed, so longer bonds may be left out. An element's sites are numbered in the order in which the structure lists them. In such a compound of V, HSE06's gap may be too wide as well as too narrow, and the levels' depths err with it. The edges' error also passes into the formation energies of charged states, and of those with a shallow or localised carrier.", "The remaining notes are on the crystal's structure and ground state.", "The crystal lies 9 meV per atom above another structure of this formula, a measured one (COD 9009746) in space group P2_1/c."]}, "run_times": {"this_property": ["Our DFT code, r²SCAN single point, 7 runs: from 23 s (22 atoms, 40 k-points) to 55 s (88 atoms, 1 k-point, charged cell) on 4 vCPUs (Intel Xeon), summing to 5.1 min.", "Our DFT code, HSE06 single point with band energies (22 atoms, 24 k-points, bands at 5 k-points): 97 s on 16 vCPUs (AMD EPYC).", "Our DFT code, r²SCAN single point with band energies (22 atoms, 84 k-points, bands at 4 k-points): 7 s on 16 vCPUs (AMD EPYC).", "Our DFT code, r²SCAN DFPT Γ-point phonons, permittivity and Born charges with their ground state (22 atoms, 40 k-points, further k-points of its own for the field's response): 5 s on one H100 GPU.", "pydefect, finite-size charge corrections, 128 runs: 2 to 3 s each on 4 vCPUs (AMD EPYC), summing to 5.0 min.", "Its runs, timed or not, include those on the perfect crystal, and any on an element, but not those behind its hull of competing phases."]}}